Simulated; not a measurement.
{"fragment": "CH2CH", "formula": "C2H3", "face": "NiAl(110)", "about": "Part of a network of reactions for the thermal atomic layer deposition of NiAl on itself. The slab was cut from the crystal at rev-vdW-DF2's lattice (a = 2.881 Å), and is 6.2 Å thick, with its lowest 50% of atoms held and Al and Ni outermost. In rev-vdW-DF2 it had the lowest surface energy of 8 endings of 5 low-index faces that aren't polar, each in its smallest cell, at chemical potentials midway between those of the film's equilibria with its two neighbouring solids. In rev-vdW-DF2's tests of this slab with Cl, CO and an adatom, a finer k-mesh than the energies' moved an energy of adsorption by up to 0.02 eV (1.2%), a wider cell (where the site was the same) by 0.01 eV (1.1%), and more held layers by 0.04 eV (2.9%), where the percentages are of those energies' mean size.", "method": "Plane-wave PAW DFT. rev-vdW-DF2 made the structures and vibrations, from starts that learned potentials proposed, and r²SCAN+rVV10, optB88-vdW and RPBE are single points on those structures. optB88-vdW is close kin to rev-vdW-DF2, so their agreement shows little, and RPBE has no dispersion, so it binds large fragments too weakly. A star marks what is adsorbed. Each fragment is alone in its cell on a clean face, where a film that grows is crowded and rough. Energies are electronic, with no zero-point energy unless they say so. The slab is Al32Ni32, with its lowest 32 atoms held, in a cell of 0.94 nm² by 22.5 Å, with a dipole correction. Its k-mesh is 2×2 shifted for structures and 3×3 for energies, which are extrapolated from a Gaussian smearing of 0.2 eV. Each energy had a search for lower electronic states. rev-vdW-DF2's also tested for a magnet, and the other methods have spin only where it found one. Free molecules and solids were relaxed in rev-vdW-DF2 too, in cells and meshes of their own, and each method has one cutoff for them and the slab. Atoms count as bonded within 1.22 times the sum of their covalent radii plus 0.1 Å, and hollows of different stacking aren't told apart. Wavenumbers are with the slab held still, so by the reduced mass the stretch of a bond to one of its atoms is too low, by up to about half where that atom is much the lighter.", "search": "The learned potential PET-MAD relaxed 40 starts, which were made by docking it at random sites. It then tried 16 changes to the lowest. Another learned potential relaxed 96 more starts. DFT relaxed 5 of the proposed structures.", "known_errors": ["Against 9 binding energies of H, O and small molecules on Ru, Rh and Ir, derived from measurements, the mean absolute error was 0.33 eV (29% of the mean size) in rev-vdW-DF2, 0.49 (43%) in r²SCAN+rVV10, 0.33 (29%) in optB88-vdW and 0.29 (25%) in RPBE. In rev-vdW-DF2, all of them were too strong. RPBE's error is mostly that of NH₃ and two alkanes, which it binds too weakly or not at all. In rev-vdW-DF2, 7 differences between them of over 0.2 eV (0.61 on average) were 25% off, and 100% had the right sign. So rev-vdW-DF2 missed our pass mark (0.2 eV and 25%, with differences under 50% off and 85% right in sign). Trends between faces are barely tested. No measured case had a halogen, a precursor or a large ligand, or was on Mo or a compound.", "A random 75 early fragments were searched again, about three times as hard and from another seed. In rev-vdW-DF2 that found a state over 0.1 eV lower (3% of a mean formation energy) in 6 of them, by at most 0.8 eV. The larger ones among them had had about 50 to 65 starts on PET-MAD, where later ones have 112."], "formation_energy_eV": {"reaction": "2 CH4(g) → CH2CH* + 2.5 H2(g)", "rev-vdW-DF2": 2.38, "r²SCAN+rVV10": 2.47, "optB88-vdW": 2.39, "RPBE": 3.17, "range": "0.79 eV, 30% of their mean size (0.09 eV without RPBE)", "signs": "agree"}, "in_rev-vdW-DF2": {"bonded": "C to 1 Al and 2 Ni; C to 1 Ni", "bonds_to_the_slab_Å": {"C1–Al(s)": [1.98], "C1–Ni(s)": [2.11, 2.22], "C3–Ni(s)": [2.11]}, "own_bonds_Å": {"C1–H2": 1.14, "C1–C3": 1.41, "C3–H4": 1.09, "C3–H5": 1.1}, "bader_charge_e": -0.9, "bader_charges_e": {"C1": -0.82, "H2": -0.01, "C3": -0.12, "H4": 0.02, "H5": 0.03}, "work_function_eV": {"clean": 4.89, "with_it": 4.57}, "d_band_centre_of_the_bonded_atoms_when_clean_eV": -1.53, "largest_move_of_a_slab_atom_Å": 0.18, "wavenumbers_cm-1": "126 203 271 369 456 655 807 898 969 1234 1250 1454 2500 2989 3059", "poses_and_their_eV_above_it_on_the_structures_mesh": [["C to 1 Al and 2 Ni; C to 1 Ni", 0.0], ["C to 1 Al and 1 Ni; C to 1 Ni", 0.07], ["C to 1 Al and 2 Ni; C to 1 Ni", 0.16], ["C to 1 Al and 2 Ni; C to 1 Al", 0.32]], "structure_Å": "C1 0.00 0.00 1.32; H2 1.03 0.40 1.62; C3 -0.30 -1.18 2.03; H4 -1.33 -1.42 2.32; H5 0.45 -1.67 2.66; Al(s) -1.21 0.94 0.08; Ni(s) 1.48 0.82 -0.11; Ni(s) -0.18 -1.60 -0.03"}, "run_times": ["a search for a fragment's poses with the learned potential PET-MAD (69 atoms): 127 s on 16 vCPUs (AMD EPYC).", "relaxations with a learned potential, and not DFT (69 atoms): 13 s on one shared H100.", "rev-vdW-DF2 relaxation of a slab, 6 runs (64 to 69 atoms): 23 to 96 s each on 16 vCPUs (AMD EPYC).", "rev-vdW-DF2 single point on a slab, with a search for lower electronic states, 4 runs (64 to 69 atoms): 11 to 170 s each on 16 vCPUs (AMD EPYC).", "r²SCAN+rVV10 single point on a slab, with a search for lower electronic states, 2 runs (64 to 69 atoms): 71 to 131 s each on 16 vCPUs (AMD EPYC).", "optB88-vdW single point on a slab, with a search for lower electronic states, 2 runs (64 to 69 atoms): 18 to 31 s each on 16 vCPUs (AMD EPYC).", "RPBE single point on a slab, with a search for lower electronic states, 2 runs (64 to 69 atoms): 17 to 33 s each on 16 vCPUs (AMD EPYC).", "rev-vdW-DF2 force constants of an adsorbate by finite differences in the DFT code (69 atoms): 307 s on 16 vCPUs (AMD EPYC)."]}